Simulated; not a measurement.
{"material": "amorphous Al₆₈Mg₂₃B₉ oxynitride with 9% N", "nominal_atomic_percent": {"Al": 29.24, "B": 3.87, "Mg": 9.89, "N": 5.13, "O": 51.87}, "how_its_cells_were_made": "The learned potential PET-MAD-S 1.6 cooled 6 melts of about 100 atoms (starting temperature 3200 to 3800 K) at 89 to 100 K/ps, with its pressure corrected to DFT's, to 45% of their starting temperature, and then to 300 K in a few ps. VASP, in r²SCAN+rVV10 without spin, then relaxed each glass's atoms and volume at 0 K. Springs kept the hot anions from pairing. So fast a quench leaves more disorder than a real glass has, and the composition may really crystallise or unmix.", "cell": "Number 1 of 6. One cell's values scatter about the glass's.", "atoms_in_the_cell": {"Al": 29, "B": 4, "Mg": 10, "N": 5, "O": 52}, "structure": {"method": "A learned potential's quench, last relaxed in r²SCAN+rVV10 by our DFT code.", "cubic_cell_side_angstrom": 10.385, "positions_angstrom": {"Al": [[9.18, 5.7, 7.64], [6.37, 4.33, 7.04], [0.85, 5.68, 5.13], [7.95, 0.95, 9.87], [0.21, 1.58, 6.48], [6.91, 2.44, 4.24], [3.54, 9.65, 7.94], [9.5, 2.34, 2.26], [6.46, 5.88, 0.91], [8.08, 2.51, 7.78], [2.42, 8.42, 5.3], [5.17, 1.85, 8.84], [3.87, 4.66, 8.83], [1.42, 3.22, 4.01], [6.09, 9.98, 0.8], [4.39, 6.72, 3.47], [0.33, 0.06, 3.96], [9.34, 5.16, 2.65], [4.35, 3.65, 3.88], [8.12, 0.09, 6.18], [3.12, 9.58, 0.75], [8.49, 9.91, 1.83], [4.91, 7.54, 9.65], [1.22, 0.6, 9.33], [6.66, 5.97, 4.44], [2.08, 1.82, 1.9], [0.67, 8.26, 10.0], [8.89, 4.0, 5.1], [2.74, 3.5, 6.31]], "B": [[7.69, 7.65, 6.5], [9.29, 6.93, 1.29], [0.92, 5.69, 9.54], [3.23, 10.23, 3.52]], "Mg": [[3.07, 5.83, 1.15], [6.18, 9.3, 4.15], [5.64, 2.88, 0.98], [1.17, 3.29, 9.29], [4.85, 6.93, 6.66], [8.56, 4.14, 10.14], [0.16, 8.78, 6.97], [1.17, 8.0, 2.8], [4.89, 1.1, 5.79], [8.05, 8.11, 9.27]], "N": [[2.03, 9.62, 3.94], [9.94, 0.04, 5.7], [0.67, 1.74, 3.06], [8.76, 7.51, 7.45], [6.08, 1.16, 10.27]], "O": [[7.0, 3.84, 5.43], [9.92, 5.15, 6.17], [9.49, 7.69, 0.2], [2.23, 9.17, 6.89], [10.13, 5.07, 9.06], [8.14, 6.25, 1.53], [2.3, 4.69, 5.07], [4.39, 10.34, 4.22], [7.97, 0.62, 7.88], [7.77, 9.58, 0.11], [1.5, 1.78, 0.26], [0.14, 4.48, 3.89], [2.87, 3.21, 2.84], [4.9, 5.14, 7.46], [4.32, 3.18, 9.7], [5.65, 2.76, 3.06], [9.79, 9.39, 2.83], [5.01, 5.22, 4.32], [3.91, 7.57, 5.13], [0.18, 9.61, 9.03], [1.65, 4.95, 0.02], [6.83, 6.56, 6.17], [10.29, 6.61, 2.17], [8.53, 2.71, 3.71], [1.51, 2.39, 5.6], [1.2, 6.93, 9.04], [1.7, 8.63, 0.96], [2.8, 10.14, 9.49], [4.71, 8.86, 0.54], [3.23, 0.4, 2.09], [6.82, 9.91, 2.41], [8.8, 2.42, 9.36], [2.76, 6.82, 2.8], [6.54, 7.05, 9.94], [6.79, 4.27, 0.43], [6.07, 7.43, 3.63], [4.38, 0.76, 7.62], [7.89, 4.54, 7.94], [6.27, 2.66, 7.69], [9.53, 3.89, 1.46], [9.17, 2.65, 6.37], [4.17, 2.85, 5.47], [4.96, 5.9, 1.81], [0.96, 7.4, 5.22], [0.9, 1.71, 8.07], [6.82, 0.91, 5.17], [3.87, 6.16, 9.75], [4.67, 8.3, 8.1], [7.36, 8.85, 5.89], [2.47, 4.05, 7.92], [8.25, 5.41, 4.0], [8.79, 1.14, 1.22]]}}, "density": {"method": "The volume that VASP's r²SCAN+rVV10 gave after the learned potential's quench.", "known_error": "It was 4% from the measured density (root mean square) in 45 oxide glasses and dense films.", "g_per_cm3": 2.92}, "thermal_conductivity": {"method": "Calculated by the harmonic theory of Allen and Feldman, in r²SCAN+rVV10 without spin, by our plane-wave PAW DFT code. That relaxed the cell's atoms again at its volume, to 0.003 eV/Å, and found its force constants by perturbation theory, at 500 eV and Γ. They were interpolated to 4×4×4 wavevectors, with the long-ranged forces of the Born charges. A mode's diffusivity sums its couplings to the others by the heat flux, and we gave that sum's delta function a Gaussian's standard deviation of 1.5 meV, which is four spacings of the lower half of the modes. The modes have Bose–Einstein statistics, and the structure is frozen at every temperature. Anharmonicity, the long free paths of sound waves, any electrons' heat and a film's interfaces are left out.", "known_error": "It usually reads low, and it failed its check on films. For about 55 bulk oxide glasses at room temperature, it gave a median 0.8 of the measured value, and 0.65 to 1.1 for eight in ten. About a quarter of those were measured as diffusivities, which we multiplied by our own heat capacities. For 19 oxide and nitride films the median was 0.8 too, but that range was 0.5 to 1.6, and it predicted the changes between one laboratory's films no better than assuming none. In–Zn and In–Ga–Zn oxides read 0.45 to 0.75, and no oxide of Hf or Zr could be checked. Other temperatures are nearly unchecked, and the cold values can be much lower still, as Si₃N₄'s was at 100 K.", "at_300_k_w_per_m_k": 1.33, "along_x_y_and_z_at_300_k_w_per_m_k": [1.31, 1.29, 1.38], "by_temperature_w_per_m_k": {"100 K": 0.55, "150 K": 0.845, "200 K": 1.06, "250 K": 1.21, "300 K": 1.33, "400 K": 1.47, "500 K": 1.55, "600 K": 1.6}}, "dielectric_response": {"method": "Perturbation theory in r²SCAN+rVV10 by our DFT code, on a shifted 2×2×2 mesh, with the ions' part from the harmonic modes at Γ. One soft mode can dominate that part in a cell.", "known_error": "These weren't themselves checked against measurements. In 356 oxide cells both constants were a median 2% above those of a method in VASP, whose static constant erred by about 25% against measured oxides. That one was 1.6 to 1.8 times too high for five of nine films with much La or Zr, and only 0.4 to 0.6 of the four highest measured constants, those of Nb₂O₅, SrTa₂O₆, LaLuO₃ and a bismuth borate.", "electronic_dielectric_constant": 2.83, "static_dielectric_constant": 7.74, "mean_born_charges_e": {"Al": 2.63, "B": 2.01, "Mg": 2.04, "N": -2.08, "O": -1.81}}, "run_times": ["r²SCAN+rVV10 relaxation, perturbation theory with a field and Allen–Feldman sums in our DFT code (100 atoms): 347 s on 16 vCPUs (AMD EPYC)."]}